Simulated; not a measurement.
{"material": "BaSnO₃/Sr₀.₅Ca₀.₅Zr₀.₇₅Hf₀.₂₅O₃ on BaSnO₃(001)", "family": "junctions of perovskite oxides", "design": {"substrate": "BaSnO3", "face": "001", "first": "BaSnO3", "second": "Sr0.5Ca0.5Zr0.75Hf0.25O3"}, "junction": "BaSnO₃/Sr₀.₅Ca₀.₅Zr₀.₇₅Hf₀.₂₅O₃ on BaSnO₃(001)", "structure": "perovskite", "substrate": "BaSnO₃", "face": "(001)", "method": {"program": "dft", "version": "0.2.0 for most permittivities and relaxations of superlattices", "settings": "PAW at 520 eV. Each layer is relaxed in r²SCAN as a strained bulk crystal. Its band edges are those of a dielectric-dependent hybrid, which is PBE0 with its share of exact exchange set once to the inverse of the layer's electronic permittivity in r²SCAN. r²SCAN adds the shifts from a finer k-mesh and from spin–orbit coupling. The potentials at the atoms of an r²SCAN superlattice line up the two layers, whose middles are held while the interfaces relax, and the barriers are the mean of its two interfaces'."}, "check_against_measurements": {"summary": "The barrier for holes was compared with five measured junctions (Schafranek et al., 2011; Treske et al., 2015; Baniecki et al., 2017; Kim et al., 2019; Hoffmann et al., 2026), which are too few for a verdict. Two of the five are photoemission values that their authors think 0.3 and 0.4 eV too small, and two more junctions were left out since laboratories disagree. Its mean error was 0.58 eV in a value, more than the measured values' mean size of 0.34 eV, and 0.43 eV in a change between two junctions, which beats predicting no change (0.73 eV) only through one of the five. Two barriers calculated as 1.1 eV were measured as 0.16 and 0.30 eV, and one calculated as −0.54 eV as 0.15 eV. HSE06, which hadn't been chosen beforehand, did better on the same five, with 0.37 eV in a value and 0.16 eV in a change. The barrier for electrons did worse than predicting no change, with a mean error of 1.2 eV on six junctions, whose values were derived from valence offsets and gaps, or from tunnelling fits that their authors call underestimates (Kim et al., 2017 and 2019; Cho et al., 2021). Alloys and the gaps are unchecked.", "properties": {"barrier for holes": {"bar": "missed, with too few cases, an error in a change of 0.43 eV, against a bar of 0.35 and 0.73 for predicting no change, and an error in a value of 0.58 eV, against a bar of 0.17", "least_change_taken_as_resolved": "0.75 eV"}}, "failed": {"barrier for electrons": "an error in a change of 0.83 eV, against a bar of 0.13 and 0.27 for predicting no change"}}, "warnings": "An alloy is one small ordered cell, the interfaces are undoped, and the atoms don't vibrate. Whether a layer could be grown, or would relax its strain, separate or take another structure, is untested. Each bulk layer keeps a centre of inversion, so a ferroelectric is calculated unpolarised. The superlattice's free planes can polarise. In five junctions with a titanate, barring their moves in the plane changed the r²SCAN line-up by up to 0.05 eV. Relaxed in the DFT code's r²SCAN, eleven alloys' lattice constants lay from 0.1% below to 0.8% above the interpolated ones, so an alloy's strains can be out by that much. Two B cations in equal amounts are in rock-salt order, whose gap may be far from a random alloy's. The layers share an AO plane at one interface and a BO₂ plane at the other, and the barriers are the mean of the two. Those planes leave no charge even where the cations' valences differ, so any electron gas is left out.", "definitions": "The barrier for electrons is the second layer's conduction edge less the first's, and that for holes is the first's valence edge less the second's. Of the four methods, the last is the result, and the only one that the check against measurements speaks of. The substrate only sets the lattice in the plane. Strain is positive under tension, against a lattice that in an alloy is interpolated linearly between calculated ones.", "barriers_from_the_first_layer_into_the_second_eV": {"r²SCAN": {"electrons": 2.761, "holes": 0.022}, "HSE06": {"electrons": 2.962, "holes": -0.07}, "dielectric-dependent hybrid": {"electrons": 3.027, "holes": -0.024}, "that hybrid with spin–orbit coupling": {"electrons": 3.013, "holes": -0.034}}, "calculated_alignment": "between straddling and staggered, as one barrier is under 0.1 eV", "layers": [{"material": "BaSnO₃", "is_an_ordered_model_of_an_alloy": false, "strains_along_the_cell_vectors_in_the_plane_percent": [0.0, 0.0], "principal_strains_in_the_plane_percent": [0.0, 0.0], "strain_along_the_growth_percent": 0.01, "mean_bonds_A": {"Sn–O": 2.066}, "mean_B_O_B_angles_degrees": {"in the plane": 180.0, "across the plane": 180.0}, "electronic_permittivity_r2scan": 4.35, "share_of_exact_exchange": 0.23, "orbitals_of_the_edges_r2scan": {"valence": {"O 2p": 1.0}, "conduction": {"O 2s": 0.264, "Sn 5s": 0.685, "Ba 5s": 0.006, "Ba 6s": 0.045}}, "gap_eV": {"r²SCAN": 1.566, "HSE06": 2.514, "dielectric-dependent hybrid": 3.029, "that hybrid with spin–orbit coupling": 3.031}, "structure_before_relaxing_A": {"symbols": ["O", "O", "O", "O", "O", "O", "O", "O", "O", "O", "O", "O", "Sn", "Sn", "Sn", "Sn", "Ba", "Ba", "Ba", "Ba"], "cell": [[5.842, 0.0, 0.0], [0.0, 5.842, 0.0], [0.0, 0.0, 8.262]], "positions": [[1.31445, 1.60655, -0.206546], [4.23545, 1.31445, 0.206546], [1.60655, 4.52755, -0.206546], [4.52755, 4.23545, 0.206546], [0.292106, 0.0, 2.0655], [2.628894, 2.921, 2.0655], [1.31445, 1.60655, 4.337546], [4.23545, 1.31445, 3.924454], [1.60655, 4.52755, 4.337546], [4.52755, 4.23545, 3.924454], [-0.292106, 0.0, 6.1965], [3.213106, 2.921, 6.1965], [0.0, 0.0, 0.0], [2.921, 2.921, 0.0], [0.0, 0.0, 4.131], [2.921, 2.921, 4.131], [2.921, 0.0, 2.0655], [0.0, 2.921, 2.0655], [2.921, 0.0, 6.1965], [0.0, 2.921, 6.1965]]}, "structure_after_relaxing_A": {"symbols": ["O", "O", "O", "O", "O", "O", "O", "O", "O", "O", "O", "O", "Sn", "Sn", "Sn", "Sn", "Ba", "Ba", "Ba", "Ba"], "cell": [[5.842, 0.0, 0.0], [0.0, 5.842, 0.0], [0.0, 0.0, 8.262715]], "positions": [[1.460458, 1.460565, 8.26254], [4.381458, 1.460435, 0.000175], [1.460542, 4.381565, 8.26254], [4.381542, 4.381435, 0.000175], [0.000294, 3.1e-05, 2.065679], [2.920706, 2.921031, 2.065679], [1.460458, 1.460565, 4.131533], [4.381458, 1.460435, 4.131183], [1.460542, 4.381565, 4.131533], [4.381542, 4.381435, 4.131183], [5.841706, -3.1e-05, 6.197037], [2.921294, 2.920969, 6.197037], [0.0, 0.0, 0.0], [2.921, 2.921, 0.0], [0.0, 0.0, 4.131358], [2.921, 2.921, 4.131358], [2.921014, 0.000143, 2.065679], [-1.4e-05, 2.921143, 2.065679], [2.920986, -0.000143, 6.197037], [1.4e-05, 2.920857, 6.197037]]}}, {"material": "Sr₀.₅Ca₀.₅Zr₀.₇₅Hf₀.₂₅O₃", "is_an_ordered_model_of_an_alloy": true, "strains_along_the_cell_vectors_in_the_plane_percent": [1.88, 1.88], "principal_strains_in_the_plane_percent": [1.88, 1.88], "strain_along_the_growth_percent": -0.97, "mean_bonds_A": {"Zr–O": 2.115, "Hf–O": 2.103}, "mean_B_O_B_angles_degrees": {"in the plane": 152.9, "across the plane": 148.8}, "electronic_permittivity_r2scan": 4.22, "share_of_exact_exchange": 0.237, "orbitals_of_the_edges_r2scan": {"valence": {"O 2p": 0.988, "Zr 4p": 0.006}, "conduction": {"O 2p": 0.025, "Zr 4d": 0.871, "Hf 5d": 0.101}}, "gap_eV": {"r²SCAN": 4.349, "HSE06": 5.406, "dielectric-dependent hybrid": 6.032, "that hybrid with spin–orbit coupling": 6.009}, "structure_before_relaxing_A": {"symbols": ["O", "O", "O", "O", "O", "O", "O", "O", "O", "O", "O", "O", "Zr", "Zr", "Zr", "Hf", "Sr", "Ca", "Sr", "Ca"], "cell": [[5.842, 0.0, 0.0], [0.0, 5.842, 0.0], [0.0, 0.0, 8.018719]], "positions": [[1.31445, 1.60655, -0.20047], [4.23545, 1.31445, 0.20047], [1.60655, 4.52755, -0.20047], [4.52755, 4.23545, 0.20047], [0.292096, 0.0, 2.00468], [2.628904, 2.921, 2.00468], [1.31445, 1.60655, 4.20983], [4.23545, 1.31445, 3.808889], [1.60655, 4.52755, 4.20983], [4.52755, 4.23545, 3.808889], [-0.292096, 0.0, 6.014039], [3.213096, 2.921, 6.014039], [0.0, 0.0, 0.0], [2.921, 2.921, 0.0], [0.0, 0.0, 4.009359], [2.921, 2.921, 4.009359], [2.921, 0.0, 2.00468], [0.0, 2.921, 2.00468], [2.921, 0.0, 6.014039], [0.0, 2.921, 6.014039]]}, "structure_after_relaxing_A": {"symbols": ["O", "O", "O", "O", "O", "O", "O", "O", "O", "O", "O", "O", "Zr", "Zr", "Zr", "Hf", "Sr", "Ca", "Sr", "Ca"], "cell": [[5.842, 0.0, 0.0], [0.0, 5.842, 0.0], [-0.002749, 0.003762, 8.030535]], "positions": [[1.207235, 1.717667, 7.594171], [4.145187, 1.22381, 0.301148], [1.694064, 4.621952, 7.729387], [4.632016, 4.128095, 0.436364], [0.472046, 0.279792, 2.008957], [2.349607, 2.980472, 2.01606], [1.230348, 1.707966, 4.443708], [4.153389, 1.246559, 3.711948], [1.685862, 4.599203, 4.318588], [4.608903, 4.137797, 3.586827], [5.367205, -0.27603, 6.021578], [3.489644, 2.86529, 6.014475], [-0.0, -0.0, 0.0], [2.921, 2.921, 0.0], [-0.001375, 0.001881, 4.015268], [2.919625, 2.922881, 4.015268], [2.953414, -0.199812, 2.011313], [-0.043086, 2.701423, 2.015783], [2.885836, 0.203574, 6.019222], [0.040337, 3.144339, 6.014752]]}}], "superlattice": {"thicknesses_A": {"BaSnO₃": 22.7, "Sr₀.₅Ca₀.₅Zr₀.₇₅Hf₀.₂₅O₃": 26.1}, "atoms_held": [1, 3, 6, 8, 11, 14, 17, 20, 23, 26, 29, 31, 34, 36, 39, 42, 45, 48, 51, 53, 56, 59, 63, 66, 70, 73, 76, 79, 82, 85, 89, 92, 95, 98, 102, 105, 108, 111, 115, 118], "structure_before_relaxing_A": {"symbols": ["O", "O", "O", "O", "O", "O", "O", "O", "O", "O", "O", "O", "O", "O", "O", "O", "O", "O", "O", "O", "O", "O", "O", "O", "O", "O", "O", "O", "O", "O", "O", "O", "O", "Sn", "Sn", "Sn", "Sn", "Sn", "Sn", "Sn", "Sn", "Sn", "Sn", "Sn", "Ba", "Ba", "Ba", "Ba", "Ba", "Ba", "Ba", "Ba", "Ba", "Ba", "Ba", "O", "O", "O", "O", "O", "O", "O", "O", "O", "O", "O", "O", "O", "O", "O", "O", "O", "O", "O", "O", "O", "O", "O", "O", "O", "O", "O", "O", "O", "O", "O", "O", "O", "O", "O", "O", "O", "O", "O", "Zr", "Zr", "Zr", "Zr", "Zr", "Zr", "Zr", "Zr", "Zr", "Zr", "Hf", "Hf", "Hf", "Sr", "Sr", "Sr", "Ca", "Ca", "Ca", "Sr", "Sr", "Sr", "Sr", "Ca", "Ca", "Ca"], "cell": [[5.842, 0.0, 0.0], [0.0, 5.842, 0.0], [-0.008934, 0.012227, 48.821705]], "positions": [[1.451524, 1.472791, 48.82153], [1.460458, 1.460565, 8.26254], [1.460458, 1.460565, 16.525255], [4.381458, 1.460435, 8.26289], [4.381458, 1.460435, 16.525605], [1.451608, 4.393792, 48.82153], [1.460542, 4.381565, 8.26254], [1.460542, 4.381565, 16.525255], [4.381542, 4.381435, 8.26289], [4.381542, 4.381435, 16.525605], [0.000294, 5.842031, 2.065679], [0.000294, 5.842031, 10.328394], [0.000294, 5.842031, 18.591109], [2.920706, 2.921031, 2.065679], [2.920706, 2.921031, 10.328394], [2.920706, 2.921031, 18.591109], [1.460458, 1.460565, 4.131533], [1.460458, 1.460565, 12.394248], [1.460458, 1.460565, 20.656963], [4.381458, 1.460435, 4.131183], [4.381458, 1.460435, 12.393898], [4.381458, 1.460435, 20.656613], [1.460542, 4.381565, 4.131533], [1.460542, 4.381565, 12.394248], [1.460542, 4.381565, 20.656963], [4.381542, 4.381435, 4.131183], [4.381542, 4.381435, 12.393898], [4.381542, 4.381435, 20.656613], [-0.000294, 5.841969, 6.197037], [-0.000294, 5.841969, 14.459752], [2.921294, 2.920969, 6.197037], [2.921294, 2.920969, 14.459752], [2.921294, 2.920969, 22.722467], [-0.0, 0.0, -0.0], [-0.0, 5.842, 8.262715], [-0.0, 5.842, 16.52543], [2.921, 2.921, 8.262715], [2.921, 2.921, 16.52543], [-0.0, 5.842, 4.131358], [-0.0, 5.842, 12.394073], [-0.0, 5.842, 20.656788], [2.921, 2.921, 4.131358], [2.921, 2.921, 12.394073], [2.921, 2.921, 20.656788], [2.921014, 5.842143, 2.065679], [2.921014, 5.842143, 10.328394], [2.921014, 5.842143, 18.591109], [-1.4e-05, 2.921143, 2.065679], [-1.4e-05, 2.921143, 10.328394], [-1.4e-05, 2.921143, 18.591109], [2.920986, 5.841857, 6.197037], [2.920986, 5.841857, 14.459752], [1.4e-05, 2.920857, 6.197037], [1.4e-05, 2.920857, 14.459752], [1.4e-05, 2.920857, 22.722467], [1.209297, 1.714845, 24.293736], [1.206548, 1.718607, 32.324271], [1.203799, 1.722369, 40.354806], [4.1445, 1.22475, 25.031248], [4.141751, 1.228512, 33.061783], [4.139002, 1.232274, 41.092318], [4.145187, 1.22381, 0.301148], [1.696126, 4.61913, 24.428952], [1.693377, 4.622892, 32.459487], [1.690628, 4.626654, 40.490022], [4.631329, 4.129035, 25.166464], [4.62858, 4.132797, 33.196999], [4.625831, 4.136559, 41.227534], [4.632016, 4.128095, 0.436364], [0.471359, 0.280732, 26.739057], [0.46861, 0.284494, 34.769592], [0.465861, 0.288256, 42.800127], [2.34892, 2.981412, 26.74616], [2.346171, 2.985174, 34.776695], [2.343422, 2.988936, 42.80723], [1.229661, 1.708906, 29.173808], [1.226912, 1.712668, 37.204343], [1.224163, 1.71643, 45.234878], [4.152702, 1.247499, 28.442048], [4.149953, 1.251261, 36.472583], [4.147204, 1.255023, 44.503118], [1.685175, 4.600143, 29.048688], [1.682426, 4.603905, 37.079223], [1.679677, 4.607667, 45.109758], [4.608216, 4.138737, 28.316927], [4.605467, 4.142499, 36.347462], [4.602718, 4.146261, 44.377997], [5.369267, 5.563148, 22.721143], [5.366518, 5.56691, 30.751678], [5.363769, 5.570672, 38.782213], [5.36102, 5.574434, 46.812748], [3.488957, 2.86623, 30.744575], [3.486208, 2.869992, 38.77511], [3.483459, 2.873754, 46.805645], [-0.000687, 5.84294, 24.7301], [-0.003436, 5.846702, 32.760635], [-0.006185, 5.850464, 40.79117], [2.920313, 2.92194, 24.7301], [2.917564, 2.925702, 32.760635], [2.914815, 2.929464, 40.79117], [2.921, 2.921, -0.0], [-0.002062, 5.844821, 28.745368], [-0.004811, 5.848583, 36.775903], [-0.00756, 5.852345, 44.806438], [2.918938, 2.923821, 28.745368], [2.916189, 2.927583, 36.775903], [2.91344, 2.931345, 44.806438], [2.952727, 5.643128, 26.741413], [2.949978, 5.64689, 34.771948], [2.947229, 5.650652, 42.802483], [5.798227, 2.702363, 26.745883], [5.795478, 2.706125, 34.776418], [5.792729, 2.709887, 42.806953], [2.887898, 0.200752, 22.718787], [2.885149, 0.204514, 30.749322], [2.8824, 0.208276, 38.779857], [2.879651, 0.212038, 46.810392], [0.03965, 3.145279, 30.744852], [0.036901, 3.149041, 38.775387], [0.034152, 3.152803, 46.805922]]}, "structure_after_relaxing_A": {"symbols": ["O", "O", "O", "O", "O", "O", "O", "O", "O", "O", "O", "O", "O", "O", "O", "O", "O", "O", "O", "O", "O", "O", "O", "O", "O", "O", "O", "O", "O", "O", "O", "O", "O", "Sn", "Sn", "Sn", "Sn", "Sn", "Sn", "Sn", "Sn", "Sn", "Sn", "Sn", "Ba", "Ba", "Ba", "Ba", "Ba", "Ba", "Ba", "Ba", "Ba", "Ba", "Ba", "O", "O", "O", "O", "O", "O", "O", "O", "O", "O", "O", "O", "O", "O", "O", "O", "O", "O", "O", "O", "O", "O", "O", "O", "O", "O", "O", "O", "O", "O", "O", "O", "O", "O", "O", "O", "O", "O", "O", "Zr", "Zr", "Zr", "Zr", "Zr", "Zr", "Zr", "Zr", "Zr", "Zr", "Hf", "Hf", "Hf", "Sr", "Sr", "Sr", "Ca", "Ca", "Ca", "Sr", "Sr", "Sr", "Sr", "Ca", "Ca", "Ca"], "cell": [[5.842, 0.0, 0.0], [0.0, 5.842, 0.0], [-0.008934, 0.012227, 48.821705]], "positions": [[1.28022, 1.608951, 48.521159], [1.460458, 1.460565, 8.26254], [1.452263, 1.468261, 16.486638], [4.381458, 1.460435, 8.26289], [4.376865, 1.4616, 16.552909], [1.528365, 4.507993, 48.590079], [1.460542, 4.381565, 8.26254], [1.460861, 4.386965, 16.486001], [4.381542, 4.381435, 8.26289], [4.383153, 4.378955, 16.552773], [0.166208, 5.874951, 2.060539], [0.000294, 5.842031, 10.328394], [0.089268, 5.842865, 18.579734], [2.782137, 2.896153, 2.083619], [2.920706, 2.921031, 10.328394], [2.817072, 2.922376, 18.580804], [1.481298, 1.432388, 4.217198], [1.460458, 1.460565, 12.394248], [1.496948, 1.421812, 20.76834], [4.400052, 1.464303, 4.083634], [4.381458, 1.460435, 12.393898], [4.394902, 1.482256, 20.532898], [1.442935, 4.357061, 4.189614], [1.460542, 4.381565, 12.394248], [1.466307, 4.398288, 20.766059], [4.373618, 4.389087, 4.065384], [4.381542, 4.381435, 12.393898], [4.34538, 4.417844, 20.535196], [-0.040557, 5.831396, 6.200635], [-0.000294, 5.841969, 14.459752], [2.964732, 2.925378, 6.198902], [2.921294, 2.920969, 14.459752], [3.112185, 2.882281, 22.671558], [-0.02825, 0.013165, -0.022555], [0.0, 5.842, 8.262715], [0.004569, 5.844441, 16.519932], [2.921, 2.921, 8.262715], [2.910461, 2.923699, 16.519769], [0.015267, 5.836007, 4.132492], [0.0, 5.842, 12.394073], [-0.017619, 5.847453, 20.640773], [2.91235, 2.910716, 4.136873], [2.921, 2.921, 12.394073], [2.929812, 2.931215, 20.639837], [2.933256, 5.822102, 2.106952], [2.921014, 5.842143, 10.328394], [2.91651, 5.849296, 18.579054], [-0.000922, 2.901293, 2.089557], [-1.4e-05, 2.921143, 10.328394], [-0.00713, 2.927271, 18.569057], [2.925725, 5.836783, 6.205007], [2.920986, 5.841857, 14.459752], [-0.001414, 2.917062, 6.202599], [1.4e-05, 2.920857, 14.459752], [0.005106, 2.940247, 22.648103], [1.282473, 1.654546, 24.535938], [1.206548, 1.718607, 32.324271], [1.204117, 1.724153, 40.343648], [4.214931, 1.260402, 24.980334], [4.141751, 1.228512, 33.061783], [4.137096, 1.238204, 41.089073], [4.235757, 1.311221, 0.132007], [1.764916, 4.653018, 24.485632], [1.693377, 4.622892, 32.459487], [1.687244, 4.630957, 40.490111], [4.65867, 4.122238, 25.10105], [4.62858, 4.132797, 33.196999], [4.620754, 4.144801, 41.232643], [4.494138, 4.27319, 0.204318], [0.450055, 0.224213, 26.76201], [0.46861, 0.284494, 34.769592], [0.463135, 0.314532, 42.796709], [2.375389, 3.010137, 26.765591], [2.346171, 2.985174, 34.776695], [2.332456, 2.987428, 42.795854], [1.234113, 1.701607, 29.161988], [1.226912, 1.712668, 37.204343], [1.190098, 1.758968, 45.241789], [4.154693, 1.23728, 28.444941], [4.149953, 1.251261, 36.472583], [4.126474, 1.25811, 44.514554], [1.688943, 4.589231, 29.078711], [1.682426, 4.603905, 37.079223], [1.702358, 4.649713, 45.062213], [4.623688, 4.119878, 28.324422], [4.605467, 4.142499, 36.347462], [4.607694, 4.151515, 44.399142], [5.569721, 5.820028, 22.674128], [5.357821, 5.559536, 30.760452], [5.363769, 5.570672, 38.782213], [5.429297, 5.61616, 46.803272], [3.499886, 2.857621, 30.751864], [3.486208, 2.869992, 38.77511], [3.411698, 2.917435, 46.785326], [0.046927, 5.800582, 24.753033], [-0.003436, 5.846702, 32.760635], [-0.007881, 5.858364, 40.788379], [2.910016, 2.893536, 24.764792], [2.917564, 2.925702, 32.760635], [2.912078, 2.933024, 40.7851], [2.945928, 2.94037, -0.031585], [3.4e-05, 5.831844, 28.761716], [-0.004811, 5.848583, 36.775903], [-0.007234, 5.862348, 44.79742], [2.936914, 2.92861, 28.759151], [2.916189, 2.927583, 36.775903], [2.88259, 2.929808, 44.789772], [2.959688, 5.661986, 26.714031], [2.949978, 5.64689, 34.771948], [2.944163, 5.653038, 42.802159], [5.831144, 2.665806, 26.74804], [5.795478, 2.706125, 34.776418], [5.781787, 2.720789, 42.813559], [2.928163, 0.060758, 22.591731], [2.886246, 0.208052, 30.754144], [2.8824, 0.208276, 38.779857], [2.88726, 0.157561, 46.839196], [0.049976, 3.143285, 30.74183], [0.036901, 3.149041, 38.775387], [-0.022643, 3.157441, 46.83475]]}}, "run_times": ["r²SCAN relaxation of a strained layer in the DFT code, 4 runs (20 atoms): 31 to 227 s each on 16 vCPUs (AMD EPYC, Intel Xeon).", "r²SCAN bands and permittivity of a strained layer in the DFT code, 2 runs (20 atoms): 57 to 203 s each on 16 vCPUs (AMD EPYC, Intel Xeon).", "r²SCAN, HSE06, dielectric-dependent hybrid and spin–orbit levels of a strained layer in the DFT code, 2 runs (20 atoms): 113 to 247 s each on 16 vCPUs (AMD EPYC).", "r²SCAN relaxation of the superlattice (120 atoms): 357 s on 16 vCPUs (Intel Xeon)."]}